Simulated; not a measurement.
{"formula": "C12H22Br2MgN10O6", "space_group": "P-1", "property": "band gap under pressure", "method": {"name": "r²SCAN+rVV10, from cells of slightly less and more volume with the shape and atoms relaxed, at 0 K", "program": "dft", "known_error": "In our tests of r²SCAN on nine mostly stiff crystals without moments, the gap's dE/d ln V was on average 1.0 eV from the measured one and its dE/dP 7 meV per GPa, though a soft crystal's error per GPa can be many times that."}, "notes": ["Its molecules, chains or layers are only weakly bound to one another, so the modulus, and any slope per GPa, is rough.", "The remaining notes are on the crystal's structure and ground state.", "In a crystal of molecules, the gap in r²SCAN+rVV10 was typically 35 to 45% narrower than by G₀W₀ in our tests."], "caution": "Some of these results are doubtful; see the notes after them.", "structure": {"cell": {"a": 6.992, "b": 8.783, "c": 9.418, "alpha": 94.17, "beta": 90.18, "gamma": 111.11}, "sites": [["Mg", "1a", 0, 0, 0], ["C", "2i", 0.1915, 0.4764, 0.3265], ["C", "2i", 0.2423, 0.5097, 0.47], ["C", "2i", 0.3337, 0.0815, 0.5329], ["C", "2i", 0.3983, 0.6545, 0.5167], ["C", "2i", 0.4494, 0.7254, 0.276], ["C", "2i", 0.4951, 0.2348, 0.5806], ["O", "2i", 0.0549, 0.1845, 0.8653], ["O", "2i", 0.2318, 0.9424, 0.9019], ["O", "2i", 0.2174, 0.1641, 0.1454], ["N", "2i", 0.1018, 0.8449, 0.5319], ["N", "2i", 0.1177, 0.8913, 0.4019], ["N", "2i", 0.2369, 0.9622, 0.6167], ["N", "2i", 0.2626, 0.0395, 0.3985], ["N", "2i", 0.2965, 0.585, 0.2357], ["H", "2i", 0.0039, 0.1714, 0.7651], ["H", "2i", 0.0719, 0.3667, 0.2815], ["H", "2i", 0.1232, 0.3016, 0.8888], ["H", "2i", 0.1582, 0.4222, 0.5434], ["H", "2i", 0.2353, 0.9449, 0.7962], ["H", "2i", 0.2515, 0.8416, 0.921], ["H", "2i", 0.2433, 0.126, 0.2376], ["H", "2i", 0.2634, 0.5609, 0.1269], ["H", "2i", 0.3531, 0.2255, 0.112], ["H", "2i", 0.4359, 0.6825, 0.6296], ["H", "2i", 0.4776, 0.1979, 0.8081], ["Br", "2i", 0.2919, 0.584, 0.8932]], "relaxed_in": "r²SCAN+rVV10", "starting_structure": "a measured one from the Crystallography Open Database"}, "values": {"gap_slope_with_pressure_meV_per_GPa": null, "gap_slope_with_log_volume_eV": null, "least_direct_gap_slope_with_log_volume_eV": null, "hydrostatic_bulk_modulus_GPa": 14.4}, "ground_state": {"method": "r²SCAN+rVV10", "program": "dft", "energy_above_hull_meV_per_atom": 198, "band_gap_eV": 3.06, "magnetic_order": "none"}, "notes_on_the_results": {"notes": ["With 2% less and more volume (steps of 0.02 in ln V), and the shape and atoms relaxed, the pressure changes by +0.31 and −0.27 GPa, which is a bulk modulus of 14.4 GPa. Each 1% of volume changes a by 0.75%, b by 0.06% and c by 0.25%, and the angles too.", "The r²SCAN+rVV10 gap changes by −29 meV when squeezed and by +20 meV when stretched. Those make no single slope. The squeezed side alone gives a dE/d ln V of 1.47 eV and the stretched side 0.98, and neither counts as a result.", "The least direct gap changes by −37 meV when squeezed and by 0 meV when stretched. Those make no single slope. The squeezed side alone gives a dE/d ln V of 1.87 eV and the stretched side 0.01, and neither counts as a result.", "The remaining notes are on the crystal's structure and ground state.", "Its volume ends 6% smaller than in the measured structure from which it began. The calculation leaves out thermal and zero-point expansion."]}, "run_times": {"this_property": ["r²SCAN+rVV10 relaxation in a fixed cell, 11 runs (53 atoms, 72 k-points): from 38 s (1 step) to 2.8 min (11 steps) on 16 vCPUs (Intel Xeon), summing to 18 min.", "r²SCAN+rVV10 single point with band energies, 3 runs (53 atoms, 24 k-points): from 15 s to 29 s (both of those: bands at 48 k-points) on 16 vCPUs (Intel Xeon), summing to 66 s.", "Together these used 5.2 vCPU-hours."]}}